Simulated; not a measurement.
{"material": "amorphous Si₆₆Al₂₇P₇ oxide", "family": "silicate glasses and oxynitrides", "design": {"base": "Si", "second": "P", "second_percent": 7, "third": "Al", "third_percent": 27, "fourth": null, "fourth_percent": 0, "nitrogen": 0}, "nominal_atomic_percent": {"Al": 9.31, "O": 65.52, "P": 2.41, "Si": 22.76}, "method": "The learned potential PET-MAD-S 1.6 cooled 6 melts of about 102 atoms (starting temperature 4000 to 4500 K) at 89 to 99 K/ps, with its pressure corrected to DFT's, to 45% of their starting temperature, and then to 300 K in a few ps. r²SCAN+rVV10 then relaxed each glass's atoms and volume at 0 K. Springs kept the hot anions from pairing. So fast a quench leaves more disorder than a real glass has, and the composition may really crystallise or unmix. VASP then calculated the cells in r²SCAN+rVV10 at one k-point, without spin. A cell counts as relaxed if no force is over 0.15 eV/Å. A learned potential proposes how the ions follow a strain or a field, and directions in which it slides are pinned. That can leave one cell's modulus a fifth too high. The moduli are Voigt's averages, an upper bound. Neighbours are counted within 1.32 times the cation's usual distance to its three nearest anions, and their means are over the cations. The mean bond length averages each kind of bond's median. The formation energy is from the elements' crystals and molecules, whose runs had their own cutoff and k-meshes, with no correction. The electrons' responses are plain r²SCAN's. The spectrum is of independent electrons on a finer mesh, with the empty bands raised by HSE06's shift. Tauc's line is fitted where α is 30,000 to 200,000 per cm, and no gap is given where it ends well below the cells' lowest transitions. The index is at 633 nm, from ε∞ in a finite field, with that spectrum's dispersion.", "check_against_measurements": {"summary": "Against measurements on dense films and bulk glasses of oxides and oxynitrides, this method's mean error, and its root-mean-square error in a change, were: density 1% low and 5% (45 cases); Young's modulus 18% low and 21% (29 cases); index 1% high and 3% (34 cases); dielectric constant κ 3% low and 37% (76 cases); Tauc gap 13% low and 23% (31 cases, and 1 with no value). Over amorphous materials of all sorts, they were 1% high and 2% for 50 bond lengths, and 1% high and 13% for 53 coordination numbers. No formation energy or thermal conductivity was compared.", "properties": {"density": {"bar": "met", "least_change_taken_as_resolved": "12%"}, "Young's modulus": {"bar": "missed, with an error in a change of 21% (23% among films), against a bar of 11% and 64% for predicting no change", "least_change_taken_as_resolved": "26%"}, "refractive index": {"bar": "missed, with an error in a change of 4.1% among films, against a bar of 3.5% and 19% for predicting no change", "least_change_taken_as_resolved": "7%"}, "dielectric constant κ": {"bar": "missed, with an error in a change of 37% (45% among films), against a bar of 15% and 90% for predicting no change", "least_change_taken_as_resolved": "57%"}, "Tauc gap": {"bar": "missed, with an error in a change of 23%, against a bar of 9% and 39% for predicting no change", "least_change_taken_as_resolved": "26%"}, "mean bond length": {"bar": "missed, with an error in a change of 2.7% among films, against a bar of 2% and 22% for predicting no change", "least_change_taken_as_resolved": "4%"}, "mean coordination number": {"bar": "missed, with an error in a change of 13% (15% among films), against a bar of 10% and 69% for predicting no change", "least_change_taken_as_resolved": "17%"}}}, "density_g_per_cm3": {"mean": 2.307, "standard_error": 0.041, "cells": 6}, "youngs_modulus_gpa": {"mean": 68.892, "standard_error": 3.688, "cells": 6}, "refractive_index": {"mean": 1.493, "standard_error": 0.011, "cells": 4}, "static_dielectric_constant": {"mean": 4.318, "standard_error": 0.119, "cells": 4}, "tauc_gap_ev": {"mean": 6.77, "standard_error": 0.108, "cells": 4}, "mean_coordination": {"mean": 4.019, "standard_error": 0.012, "cells": 6}, "mean_bond_length_angstrom": {"mean": 1.649, "standard_error": 0.003, "cells": 6}, "formation_energy_ev_per_atom": {"mean": -2.943, "standard_error": 0.011, "cells": 6}, "reuss_lower_bound_on_youngs_modulus_gpa": 57.536, "neighbours": {"Al": {"O": {"number": 4.088, "median_distance_angstrom": 1.755}}, "O": {"Al": {"number": 0.584, "median_distance_angstrom": 1.755}, "P": {"number": 0.15, "median_distance_angstrom": 1.529}, "Si": {"number": 1.381, "median_distance_angstrom": 1.617}}, "P": {"O": {"number": 4.0, "median_distance_angstrom": 1.529}}, "Si": {"O": {"number": 3.993, "median_distance_angstrom": 1.617}}}, "spectrum": {"note": "Near and below the gap it includes the defect states that so fast a quench leaves.", "photon_energy_ev": [5.8, 6.3, 6.8, 7.3, 7.8, 8.3, 8.8, 9.3, 9.8], "epsilon_2": [0.001, 0.007, 0.028, 0.07, 0.144, 0.261, 0.42, 0.594, 0.822]}, "notes_on_the_results": {"remarks": ["HSE06's highest filled and lowest empty levels at Γ, which may be a defect's, lie 5.23, 5.94, 5.99, 5.72 eV apart in the cells. It puts the six levels on each side of the gap 1.14 eV further apart, on average, than r²SCAN does.", "Tauc's line is fitted to the cells' mean r²SCAN spectrum of independent electrons, raised by that much, where α is 30,000 to 200,000 cm⁻¹. α first reaches 10,000 cm⁻¹ at 7.05 eV and 100,000 cm⁻¹ at 8.75 eV.", "The cells' own indices are 1.499, 1.482, 1.520, 1.469, and those cells' mean density is 2.323 g/cm³."]}, "run_times": ["melt and quench on the learned potential PET-MAD-S 1.6 (with VASP's single points, to correct its pressure), 6 runs (101 to 102 atoms): 5,761 to 7,866 s each on 4 vCPUs (AMD EPYC).", "r²SCAN+rVV10 relaxation in VASP, 6 runs (101 to 102 atoms): 271 to 660 s each on 16 vCPUs (AMD EPYC, Intel Xeon).", "r²SCAN response to a field in VASP, 4 runs (101 to 102 atoms): 638 to 1,121 s each on 16 vCPUs (AMD EPYC, Intel Xeon).", "r²SCAN response to a field in VASP (again, by damped steps, as the Born charges had missed their sum rule), 3 runs (101 to 102 atoms): 824 to 1,633 s each on 16 vCPUs (AMD EPYC, Intel Xeon).", "r²SCAN+rVV10 force constants in VASP, 4 runs (101 to 102 atoms): 275 to 870 s each on 16 vCPUs (AMD EPYC).", "r²SCAN+rVV10 elastic constants in VASP, 6 runs (101 to 102 atoms): 706 to 1,516 s each on 16 vCPUs (AMD EPYC, Intel Xeon).", "HSE06 levels in VASP, 4 runs (101 to 102 atoms): 134 to 171 s each on 16 vCPUs (AMD EPYC, Intel Xeon).", "r²SCAN optical spectrum in VASP, 4 runs (101 to 102 atoms): 334 to 751 s each on 16 vCPUs (AMD EPYC, Intel Xeon)."]}